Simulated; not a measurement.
{"formula": "Ti2ZnIn", "space_group": "I4/mmm", "property": "magnetic ground state among collinear orders", "method": {"name": "r²SCAN", "program": "dft", "known_error": "On metals with no moment on V to Ni or in an f shell in our tests, it told rightly whether a magnet has a net moment or is an antiferromagnet in 4 of 7, gave moments to 7 of 18 that have no magnetic order, and made weak magnets' moments several times too large. Its competing phases and elements may have used any of our builds. Put on one zero, their energies agreed within 0.13 meV per atom in nine of ten, but about one magnetic run in fifty ended in another state."}, "notes": ["The moments are spins alone, and a site's is that within a sphere whose radius is about 0.4 of its atom's shortest bond.", "r²SCAN can give a metal moments that are too large, or that the real one lacks, and can choose the wrong order."], "caution": "Some of these results are doubtful; see the notes after them.", "values": {"magnetic_order": "antiferromagnetic", "kind_of_order_is_decided_in_this_method": true, "net_moment_μB_per_formula_unit": 0.0, "site_moments_μB": {"Ti": [0.98, -0.98]}, "list_of_orders": [{"order": "the ground state's order (spins opposed in none of the Ti–Ti pairs at 2.86 Å and all at 4.24 Å)", "energy_meV_per_magnetic_atom": -35}, {"order": "parallel spins", "energy_meV_per_magnetic_atom": 0}, {"order": "spins opposed in half of the Ti–Ti pairs at 2.86 Å and all at 4.24 Å (0.7 μB on Ti)", "energy_meV_per_magnetic_atom": 26}, {"order": "spins opposed in half of the Ti–Ti pairs at 2.86 Å and none at 4.24 Å (0.7 μB on Ti)", "energy_meV_per_magnetic_atom": 30}, {"order": "spins opposed in all of the Ti–Ti pairs at 2.86 Å and all at 4.24 Å (0.5 μB on Ti)", "energy_meV_per_magnetic_atom": 70}]}, "structure": {"cell": {"a": 4.033, "c": 8.524}, "sites": [["Ti", "4d", 0, 0.5, 0.25], ["Zn", "2a", 0, 0, 0], ["In", "2b", 0, 0, 0.5]], "relaxed_in": "r²SCAN", "starting_structure": "a calculated one from the Alexandria database"}, "ground_state": {"method": "r²SCAN", "program": "dft", "energy_above_hull_meV_per_atom": 0}, "notes_on_the_results": {"notes": ["By their coarse meshes of k-points, the list's energies can be several meV off.", "Spins are parallel out to 4.03 Å, and opposed in all of the Ti–Ti pairs at 4.26 Å and in all at 5.13 Å. The spins form alternating (001) layers, 4.3 Å apart.", "This is the lowest state found from nine collinear starts. The list's distances and energies, per Ti, are from rougher runs with fewer k-points, on the structure relaxed from parallel spins. With the two compared states relaxed and with the full k-points, this state lies 35 meV per Ti below parallel spins. The list leaves out further states, from +33 up."]}}